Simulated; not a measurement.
{"material": "amorphous Sn₇₄Hf₂₆ oxide", "nominal_atomic_percent": {"Hf": 8.67, "O": 66.67, "Sn": 24.67}, "how_its_cells_were_made": "The learned potential PET-MAD-S 1.6 cooled 6 melts of about 102 atoms (starting temperature 4000 to 4400 K) at 89 to 96 K/ps, with its pressure corrected to DFT's, to 45% of their starting temperature, and then to 300 K in a few ps. VASP, in r²SCAN+rVV10 without spin, then relaxed each glass's atoms and volume at 0 K. Springs kept the hot anions from pairing. So fast a quench leaves more disorder than a real glass has, and the composition may really crystallise or unmix.", "cell": "Number 1 of 6. One cell's values scatter about the glass's.", "atoms_in_the_cell": {"Hf": 9, "O": 68, "Sn": 25}, "structure": {"method": "A learned potential's quench, last relaxed in r²SCAN+rVV10 by our DFT code.", "cubic_cell_side_angstrom": 10.864, "positions_angstrom": {"Hf": [[2.53, 10.78, 3.4], [0.52, 8.76, 1.7], [6.09, 3.02, 3.4], [5.27, 10.7, 8.33], [8.48, 5.39, 5.22], [8.33, 3.18, 0.55], [10.49, 2.53, 5.48], [5.46, 4.78, 10.55], [7.87, 0.81, 6.64]], "O": [[0.5, 5.32, 7.22], [1.76, 8.48, 0.25], [8.86, 1.24, 4.9], [6.33, 4.36, 1.63], [2.37, 4.0, 8.79], [7.87, 2.6, 2.51], [5.09, 3.72, 8.86], [1.58, 1.84, 10.25], [4.27, 9.65, 4.15], [8.94, 6.17, 8.78], [7.39, 2.44, 7.75], [4.68, 6.71, 3.12], [4.21, 4.02, 3.58], [9.99, 0.1, 9.99], [7.96, 8.5, 9.8], [7.43, 4.25, 9.99], [4.07, 4.42, 6.35], [0.26, 1.65, 3.61], [2.76, 1.68, 2.22], [4.77, 7.3, 5.96], [1.32, 3.73, 5.01], [10.49, 5.98, 4.57], [5.48, 1.33, 2.75], [3.5, 5.14, 0.15], [3.1, 1.42, 4.76], [8.68, 7.03, 6.21], [8.35, 6.59, 3.29], [1.28, 10.79, 8.06], [4.58, 2.86, 0.37], [0.97, 10.72, 1.91], [0.42, 6.38, 10.12], [8.87, 9.8, 6.67], [9.51, 3.82, 3.98], [6.34, 8.6, 7.41], [1.29, 10.57, 5.34], [6.46, 5.17, 4.31], [7.2, 1.54, 0.16], [5.46, 6.5, 9.27], [6.01, 0.18, 6.35], [1.2, 3.77, 2.14], [10.28, 8.53, 8.37], [6.33, 2.58, 5.3], [0.93, 8.08, 6.34], [9.4, 4.97, 1.1], [4.07, 1.64, 7.61], [1.26, 2.31, 7.02], [8.68, 10.43, 2.02], [4.71, 9.02, 9.33], [9.68, 3.04, 9.49], [9.51, 8.09, 1.15], [7.26, 0.01, 8.62], [3.82, 10.35, 1.7], [4.33, 0.73, 9.9], [9.92, 2.02, 1.15], [9.4, 3.92, 6.46], [2.45, 6.08, 5.02], [7.29, 9.27, 4.55], [0.87, 6.66, 2.31], [7.07, 4.95, 6.93], [2.63, 7.06, 8.63], [6.49, 8.27, 2.15], [10.39, 8.76, 3.67], [4.32, 7.59, 0.69], [7.07, 6.46, 0.42], [6.31, 10.06, 0.31], [3.9, 9.75, 6.96], [9.93, 1.21, 7.13], [2.16, 8.68, 3.15]], "Sn": [[2.46, 6.72, 10.73], [2.5, 3.08, 3.6], [6.58, 6.2, 2.45], [8.3, 8.12, 7.77], [1.0, 1.82, 1.29], [9.24, 1.23, 2.96], [8.42, 8.66, 3.07], [2.61, 0.63, 6.6], [5.6, 9.25, 5.54], [1.02, 7.38, 4.43], [10.59, 5.05, 2.77], [0.62, 6.97, 8.16], [8.12, 10.66, 10.47], [2.08, 4.25, 6.87], [10.86, 9.83, 6.78], [4.37, 5.7, 4.79], [0.07, 1.5, 8.88], [6.04, 8.11, 10.6], [4.45, 7.63, 7.92], [9.2, 6.6, 10.73], [5.74, 3.41, 7.0], [5.19, 0.89, 0.87], [3.49, 2.57, 9.54], [4.37, 8.58, 2.42], [8.48, 4.16, 8.25]]}}, "density": {"method": "The volume that VASP's r²SCAN+rVV10 gave after the learned potential's quench.", "known_error": "It was 4% from the measured density (root mean square) in 45 oxide glasses and dense films.", "g_per_cm3": 7.33}, "thermal_conductivity": {"method": "Calculated by the harmonic theory of Allen and Feldman, in r²SCAN+rVV10 without spin, by our plane-wave PAW DFT code. That relaxed the cell's atoms again at its volume, to 0.003 eV/Å, and found its force constants by perturbation theory, at 500 eV and Γ. They were interpolated to 4×4×4 wavevectors, with the long-ranged forces of the Born charges. A mode's diffusivity sums its couplings to the others by the heat flux, and we gave that sum's delta function a Gaussian's standard deviation of 1.1 meV, which is four spacings of the lower half of the modes. The modes have Bose–Einstein statistics, and the structure is frozen at every temperature. Anharmonicity, the long free paths of sound waves, any electrons' heat and a film's interfaces are left out.", "known_error": "It usually reads low, and it failed its check on films. For about 55 bulk oxide glasses at room temperature, it gave a median 0.8 of the measured value, and 0.65 to 1.1 for eight in ten. About a quarter of those were measured as diffusivities, which we multiplied by our own heat capacities. For 19 oxide and nitride films the median was 0.8 too, but that range was 0.5 to 1.6, and it predicted the changes between one laboratory's films no better than assuming none. In–Zn and In–Ga–Zn oxides read 0.45 to 0.75, and no oxide of Hf or Zr could be checked. Other temperatures are nearly unchecked, and the cold values can be much lower still, as Si₃N₄'s was at 100 K.", "at_300_k_w_per_m_k": 0.781, "along_x_y_and_z_at_300_k_w_per_m_k": [0.775, 0.78, 0.788], "by_temperature_w_per_m_k": {"100 K": 0.407, "150 K": 0.549, "200 K": 0.653, "250 K": 0.728, "300 K": 0.781, "400 K": 0.848, "500 K": 0.885, "600 K": 0.907}}, "dielectric_response": {"method": "Perturbation theory in r²SCAN+rVV10 by our DFT code, on a shifted 2×2×2 mesh, with the ions' part from the harmonic modes at Γ. One soft mode can dominate that part in a cell.", "known_error": "These weren't themselves checked against measurements. In 356 oxide cells both constants were a median 2% above those of a method in VASP, whose static constant erred by about 25% against measured oxides. That one was 1.6 to 1.8 times too high for five of nine films with much La or Zr, and only 0.4 to 0.6 of the four highest measured constants, those of Nb₂O₅, SrTa₂O₆, LaLuO₃ and a bismuth borate.", "electronic_dielectric_constant": 4.31, "static_dielectric_constant": 17.8, "mean_born_charges_e": {"Hf": 4.93, "O": -2.19, "Sn": 4.17}}, "run_times": ["r²SCAN+rVV10 relaxation, perturbation theory with a field and Allen–Feldman sums in our DFT code (102 atoms): 759 s on 16 vCPUs (AMD EPYC)."]}